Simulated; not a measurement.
{"formula": "CaMgCu4", "space_group": "F-43m", "property": "relaxed structure and formation energy", "method": {"name": "r²SCAN", "program": "dft", "known_error": "On alloys and other crystals with few anions or none in our tests, it missed measured formation enthalpies by 0.05 eV per atom and volumes by 1.5% on average. Its competing phases and elements may have used any of our builds. Put on one zero, their energies agreed within 0.13 meV per atom in nine of ten, but about one magnetic run in fifty ended in another state."}, "notes": ["A learned potential took the relaxation's first steps, and DFT finished it. No distortion of lower symmetry was looked for, except any that an order of spins or orbitals brings, so the crystal may be unstable against one.", "The hull is built from a list of measured and predicted phases of these elements, in the same method. Most of those were relaxed by a learned potential and then loosely by DFT, which in a few left the potential's cell as it was.", "In our tests the cohesive energies of 22 transition metals missed by 0.4 eV per atom on average, and a compound carries its elements' errors in proportion.", "The states at the Fermi level are averaged over about 0.1 eV.", "The formation energy is relative to fcc Ca, hcp Mg and fcc Cu.", "Our list of phases has no other structure of this formula, so none was compared."], "values": {"formation_energy_eV_per_atom": -0.12, "energy_above_hull_meV_per_atom": 0, "cohesive_energy_eV_per_atom": 3.35, "band_gap_eV": 0.0, "states_at_fermi_level_per_eV_per_atom": 0.55, "unenhanced_sommerfeld_coefficient_mJ_per_K2_per_mol_of_atoms": 1.29, "density_g_per_cm3": 5.7, "volume_Å3_per_atom": 15.46, "magnetic_order": "none", "dimensions_of_bonding": 3, "is_polar": false, "nearest_neighbours_Å": {"Cu–Cu": 2.52, "Ca–Cu": 2.98, "Mg–Cu": 2.98}, "neighbours": {"Ca": "12 Cu at 2.98 Å and 4 Mg at 3.11 Å", "Mg": "12 Cu at 2.98 Å and 4 Ca at 3.11 Å", "Cu": "6 Cu (3 at 2.52 and 3 at 2.56 Å), 3 Mg at 2.98 Å and 3 Ca at 2.98 Å [icosahedron]"}, "lowest_mixture_of_other_formulas": [{"formula": "CaCu5", "space_group": "P6/mmm", "share_of_atoms": 0.5, "formation_energy_eV_per_atom": -0.115, "structure_is_from": "the Materials Project"}, {"formula": "CaMg2Cu9", "space_group": "P6_3/mmc", "share_of_atoms": 0.333, "formation_energy_eV_per_atom": -0.123, "structure_is_from": "OQMD"}, {"formula": "CaMg2", "space_group": "P6_3/mmc", "share_of_atoms": 0.167, "formation_energy_eV_per_atom": -0.131, "structure_is_from": "the Materials Project"}], "energy_above_that_mixture_meV_per_atom": 0}, "structure": {"cell": {"a": 7.185}, "sites": [["Ca", "4a", 0, 0, 0], ["Mg", "4c", 0.25, 0.25, 0.25], ["Cu", "16e", 0.6239, 0.6239, 0.6239]], "relaxed_in": "r²SCAN", "before_relaxation": {"source": "a calculated one, made by putting other elements into a structure from the Materials Project or the Crystallography Open Database and relaxing it with the learned potential PET-OMat", "space_group": "F-43m", "cell": {"a": 7.226}, "sites": [["Ca", "4a", 0, 0, 0], ["Mg", "4c", 0.25, 0.25, 0.25], ["Cu", "16e", 0.624, 0.624, 0.624]]}}, "notes_on_the_results": {"notes": ["The relaxed crystal is itself among the listed phases, one from Alexandria.", "No lower state came from starting with parallel spins."]}, "run_times": {"relaxation_and_ground_state": ["The learned potential PET-MAD, first guess at the structure, which DFT may not use (6 atoms): 11 s on 4 vCPUs (Intel Xeon).", "r²SCAN single point, 5 runs (6 atoms): from 6 s (7×7×7 k-mesh, spin-polarised, light settings) to 8 s (1,024 k-points) on 4 vCPUs (AMD EPYC), summing to 34 s.", "r²SCAN relaxation (6 atoms, 432 k-points, 4 steps): 12 s on 4 vCPUs (AMD EPYC).", "r²SCAN single point with band energies (6 atoms, 8×8×8 k-mesh, bands at 96 k-points): 13 s on 4 vCPUs (AMD EPYC).", "Together these used 4.7 vCPU-minutes."]}}